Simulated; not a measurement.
{"formula": "NiIrSn2", "space_group": "P-3m1", "property": "optical response and colour of a metal", "method": {"name": "r²SCAN", "program": "dft", "known_error": "In our tests on 21 metals, its reflectance near 633 nm missed the measured one by 4 percentage points in the median, but by 19 to 28 in copper, TiN and AuAl₂, and in an earlier test by 38 in VN."}, "notes": ["The spectrum is that of independent particles, without local fields or spin–orbit coupling. The free electrons' damping isn't calculated, but taken as 0.1 eV. The transitions between bands are smeared by 0.1 eV, and their lifetimes, which would smooth peaks and dips, are left out.", "A reflectance is a flat surface's at normal incidence, and the colour is that of its mirror reflection in daylight. They and ε are means over polarisations. The film is free-standing and has that mean ε, and the sunlight is AM1.5G. The sphere is far smaller than the wavelength, and a value for a range is a mean over photon energy.", "The lowest plasmon is taken as the first energy at which ε₁ rises through zero with an ε₂ under 2, or under 5 if that zero is sharp. The strongest peak of energy loss can lie far higher. Over 8 eV ε₁ often grazes zero, so the plasmon can be many eV wide, and another zero could have counted. Its energy hasn't been tested against measurement."], "caution": "The crystal's structure or ground state is in some doubt; see the notes after the results.", "values": {"unscreened_plasma_energy_of_free_electrons_eV": 6.66, "least_unscreened_plasma_energy_over_polarisations_eV": 5.14, "polarisation_of_plasmon_and_onset": "across c", "lowest_plasmon_eV": 16.26, "interband_onset_eV": null, "reflectance_percent": {"450 nm": 47, "550 nm": 54, "633 nm": 58, "650 nm": 58}, "permittivity_at_633_nm": {"ε1": -8.2, "ε2": 14}, "interband_ε2": {"0.5 eV": 15, "0.75 eV": 11, "1 eV": 25, "1.25 eV": 22, "1.5 eV": 19, "2 eV": 13, "3 eV": 9.0, "5 eV": 11}, "plasmonic_quality_−ε1/ε2_at_633_nm": 0.57, "colour_CIELAB": {"L*": 78, "a*": 1, "b*": 7, "C*": 7}, "sunlight_absorbed_by_an_opaque_piece_percent": 38, "daylight_through_a_10_nm_film_percent": 35, "width_of_hyperbolic_range_eV": 0.0, "absorption_of_a_small_sphere_in_water_um2_per_um3": {"400 to 700 nm": 18, "700 to 1350 nm": 6.8}, "mean_interband_ε2_from_800_to_2500_nm": 19}, "structure": {"cell": {"a": 3.993, "c": 5.304}, "sites": [["Ni", "1a", 0, 0, 0], ["Ir", "1b", 0, 0, 0.5], ["Sn", "2d", "1/3", "2/3", 0.2414]], "relaxed_in": "r²SCAN", "starting_structure": "a calculated one, made by putting other elements into a structure from the Materials Project or the Crystallography Open Database and relaxing it with the learned potential PET-OMat"}, "ground_state": {"method": "r²SCAN", "program": "dft", "energy_above_hull_meV_per_atom": 15, "magnetic_order": "none"}, "notes_on_the_results": {"notes": ["The free electrons' plasma energy is 6.66 eV (7.3 across c and 5.1 along c). The plasmon is given for light polarised across c, where the crystal conducts best. That polarisation's ε₁ first rises through zero at 3.37 eV, but with an ε₂ of 8.8 that is too damped to count as a plasmon. The lowest zero that is sharp, or has little loss, is the plasmon at 16.26 eV.", "Up to 8 eV, the mean ε₂ of the transitions between bands has local peaks of 26 at 1.1 eV and 12 at 3.9 eV. For light polarised across c, the ε₂ of the transitions between bands is already over 1 at 0.3 eV, the lowest energy that is looked at, so no onset is given. A clear window, in which it stays under 1 just above the plasmon, is looked for only where the plasmon lies under 5 eV.", "At 633 nm, by axis, ε is −14 + 17i across c and 3.4 + 8.4i along c. Depending on the polarisation, it reflects 70% across c and 34% along c, a contrast of 37 points by the unrounded values.", "The absorption of a small sphere of it in water has no strong, clear peak between 0.5 and 5 eV, but rises to 48 μm² per μm³ by 5 eV. The sphere's plasmon needs ε₁ near −3.5 and a small ε₂.", "From 1.60 eV to 3.37 eV, ε₁ is negative for one polarisation and positive for another, and that is the widest of several such stretches. But to count as hyperbolic it has to be larger in size than ε₂ in both, and no such range is 0.05 eV wide. Within that stretch it comes nearest at 2.27 eV, where ε is −8.7 + 13i across c and 5.8 + 8.4i along c.", "The remaining notes are on the crystal's structure and ground state.", "The crystal lies 15 meV per atom above another structure of this formula, one built by analogy with a form of NiIrGe₂, in space group Pnnm."]}, "run_times": {"this_property": ["r²SCAN single point with independent-particle optics (4 atoms, 972 k-points, 33 empty bands): 7.6 min on 4 vCPUs (AMD EPYC)."]}}